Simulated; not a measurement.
{"formula": "CaNi3AgB", "space_group": "P6/mmm", "property": "relaxed structure and formation energy", "method": {"name": "r²SCAN", "program": "dft", "known_error": "On alloys and other crystals with few anions or none in our tests, it missed measured formation enthalpies by 0.05 eV per atom and volumes by 1.5% on average. Its competing phases and elements may have used any of our builds. Put on one zero, their energies agreed within 0.13 meV per atom in nine of ten, but about one magnetic run in fifty ended in another state."}, "notes": ["A learned potential took the relaxation's first steps, and DFT finished it. No distortion of lower symmetry was looked for, except any that an order of spins or orbitals brings, so the crystal may be unstable against one.", "The hull is built from a list of measured and predicted phases of these elements, in the same method. Most of those were relaxed by a learned potential and then loosely by DFT, which in a few left the potential's cell as it was.", "In our tests the cohesive energies of 22 transition metals missed by 0.4 eV per atom on average, and a compound carries its elements' errors in proportion.", "The states at the Fermi level are averaged over about 0.1 eV.", "A label such as Ca1 counts that element's sites, in the structure's order.", "Our list of phases has no other structure of this formula, so none was compared."], "structure": {"cell": {"a": 5.15, "c": 7.077}, "sites": [["Ca", "1a", 0, 0, 0], ["Ca", "1b", 0, 0, 0.5], ["Ni", "6i", 0.5, 0, 0.3134], ["Ag", "2c", "1/3", "2/3", 0], ["B", "2d", "1/3", "2/3", 0.5]], "relaxed_in": "r²SCAN", "before_relaxation": {"source": "a calculated one, made by putting other elements into a structure from the Materials Project or the Crystallography Open Database and relaxing it with the learned potential PET-OMat", "space_group": "P6/mmm", "cell": {"a": 5.193, "c": 7.117}, "sites": [["Ca", "1a", 0, 0, 0], ["Ca", "1b", 0, 0, 0.5], ["Ni", "6i", 0.5, 0, 0.3142], ["Ag", "2c", "1/3", "2/3", 0], ["B", "2d", "1/3", "2/3", 0.5]]}}, "values": {"formation_energy_eV_per_atom": -0.311, "energy_above_hull_meV_per_atom": 0, "cohesive_energy_eV_per_atom": 4.5, "band_gap_eV": 0.0, "states_at_fermi_level_per_eV_per_atom": 0.3, "unenhanced_sommerfeld_coefficient_mJ_per_K2_per_mol_of_atoms": 0.7, "density_g_per_cm3": 6.84, "volume_Å3_per_atom": 13.55, "magnetic_order": "none", "dimensions_of_bonding": 3, "is_polar": false, "nearest_neighbours_Å": {"Ni–B": 1.99, "Ni–Ag": 2.67, "Ca–Ni": 2.89, "Ca–Ag": 2.97}, "neighbours": {"Ca1": "6 Ag at 2.97 Å, 12 Ni at 3.40 Å and 2 Ca at 3.54 Å", "Ca2": "12 Ni at 2.89 Å, 6 B at 2.97 Å and 2 Ca at 3.54 Å", "Ni": "2 B at 1.99 Å (97° apart), 5 Ni (4 at 2.58 and 1 at 2.64 Å), 2 Ag at 2.67 Å and 4 Ca (2 at 2.89 and 2 at 3.40 Å)", "Ag": "6 Ni at 2.67 Å, 3 Ag at 2.97 Å and 3 Ca at 2.97 Å", "B": "6 Ni at 1.99 Å and 3 Ca at 2.97 Å"}, "lowest_mixture_of_other_formulas": [{"formula": "CaNi4B", "space_group": "P6/mmm", "share_of_atoms": 0.4, "formation_energy_eV_per_atom": -0.279, "structure_is_from": "the Materials Project"}, {"formula": "CaNi12B6", "space_group": "R-3m", "share_of_atoms": 0.317, "formation_energy_eV_per_atom": -0.36, "structure_is_from": "the Materials Project"}, {"formula": "CaAg2", "space_group": "Imma", "share_of_atoms": 0.25, "formation_energy_eV_per_atom": -0.28, "structure_is_from": "the Materials Project"}, {"formula": "Ni", "share_of_atoms": 0.033}], "energy_above_that_mixture_meV_per_atom": -16}, "notes_on_the_results": {"notes": ["The formation energy is relative to fcc Ca, ferromagnetic fcc Ni, fcc Ag and α-rhombohedral B.", "No lower state came from starting with parallel spins.", "Its electrons could fill whole bands, but these overlap the next by at least 1.42 eV."]}, "run_times": {"relaxation_and_ground_state": ["The learned potential PET-OMat, first guess at the structure, which DFT may not use (12 atoms): 9 s on 4 vCPUs (Intel Xeon).", "r²SCAN single point, 5 runs (12 atoms): from 9 s (245 k-points, light settings) to 16 s (700 k-points) on 4 vCPUs (AMD EPYC), summing to 68 s.", "r²SCAN relaxation (12 atoms, 294 k-points, 5 steps): 8 s on 16 vCPUs (AMD EPYC).", "r²SCAN single point with band energies (12 atoms, 384 k-points, bands at 146 k-points): 9 s on 16 vCPUs (AMD EPYC).", "Together these used 9.7 vCPU-minutes."]}}